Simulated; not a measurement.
{"subject": "Diffusion of one Bi adatom on monolayer 1T-PtSe₂", "series": ["Adatoms on monolayer 1T-PtSe₂, in which the adatom changes", "Bi adatoms on free-standing monolayers, in which the monolayer changes"], "substrate": "The cell has Pt₁₆Se₃₂ and one adatom, in 14.74 × 14.74 Å at 60°, and is 18.2 Å high. The sheet is free-standing, with no atom held, and its unstrained r²SCAN+rVV10 lattice constant is 3.684 Å. The clean slab was relaxed in each semilocal method, also from one random shake, which found nothing lower by over 0.02 eV.", "method": {"r²SCAN+rVV10": "Plane-wave PAW in the DFT code, with a cutoff of 570 eV (the middle of a smooth one), 2 × 2 k-points centred on Γ, Gaussian smearing of 0.01 eV extrapolated to zero, and a dipole correction. Spin is collinear, with a free moment. Each site and saddle is converged to 0.03 eV/Å on DFT's own forces, and each saddle's DFT curvature along its path is negative or nearly zero, unless a doubt says otherwise. Forces had an SCF tolerance of 1e-6 eV an atom, which is looser than the default. Each energy had the default, and the program's search for lower electronic states.", "rev-vdW-DF2": "Converged in the same way at its own lattice constant (+0.9%), with a cutoff of 420 eV. r²SCAN+rVV10's points didn't give its barriers, so it had a search of its own, from those paths.", "PBEsol": "Converged in the same way at its own lattice constant (+0.4%), with a cutoff of 420 eV. Its points began at r²SCAN+rVV10's, and it had no search of its own for other sites or paths.", "HSE06+D3(BJ)": "Single points on r²SCAN+rVV10's structures, at 420 eV, with the search for lower electronic states. D3 has its published weights, under which its coefficients can jump along a path, so the barriers are HSE06's without it. Only each route's highest saddle was repeated.", "search": "The learned potential PET-MAD-S v1.6.0, corrected to this case's 36 r²SCAN+rVV10 points, proposed the structures. From 8 unlike places it found 1 site and traced 2 paths between sites. Exchange with the surface's atoms isn't covered. Every energy here is DFT's, but which sites a saddle joins, and the stability of each point in other directions, rest on that corrected potential.", "left_out": "The energies have no zero-point or thermal part, and no spin–orbit coupling. The cell is neutral, and the surface has no defects but those named."}, "known_errors": ["Against 87 measured barriers on flat faces, mostly of metals, r²SCAN+rVV10's median error is 26% (0.08 eV), more often too high than too low, which misses our mark of 20%. Between cases that share an adatom or a substrate and differ by over 0.1 eV, it has the right order in 169 of 186 pairs, with a mean error of 47% of the mean difference. The measurements have errors too, and those of different laboratories sometimes differ severalfold. Only 9 of them aren't on metals (Ge(001), Si(001), TiO2(110), graphene), and there the median error is 31% (0.09 eV), or 26% in PBEsol.", "Against 26 measured adsorption energies of metal atoms, nearly all on metals, r²SCAN+rVV10's median error is 26% (0.53 eV; always guessing the measured median gives 15%), and it binds too strongly in 21. That misses our mark of 10%.", "A harder search from other starts, begun on another potential, was made for 10 random cases of this sort. It changed 1 of 8 barriers by over 0.03 eV (+0.03 eV), and 1 more had a value in only one of the searches. Rearranged structures are only met by chance, and it met one over 0.1 eV below the usual search's lowest in none of those cases. In one its lowest site was 0.4 eV (15%) higher.", "In 5 random cases on sheets, a wider cell changed barriers by a mean of 0.01 eV (2% of their mean size) and at most 0.02 eV, and adsorption energies by a mean of 0.03 eV (1% of their mean size) and at most 0.08 eV. In 1 case the larger cell gave no barrier."], "meanings": "An adsorption energy is from the clean slab and the free atom, and is negative where the atom binds. A barrier for hopping is the highest saddle on the lowest route that was found from the adatom's lowest site to a copy of it, less that site's energy. A structure counts as rearranged, and not as a site, if an atom of the slab has left its place, or if the adatom lies over 2 Å below where it would touch the slab from above (by covalent radii).", "doubts": ["Some of these results are doubtful; see the notes after them."], "energies_eV": {"barrier for hopping, in the easiest direction": {"r²SCAN+rVV10": 0.19, "rev-vdW-DF2": 0.12, "PBEsol": 0.14, "HSE06": 0.155}, "adsorption energy": {"r²SCAN+rVV10": -0.622, "rev-vdW-DF2": -0.85, "PBEsol": -0.874, "HSE06+D3(BJ)": -0.847}}, "agreement_between_methods": ["The barrier for hopping spans 0.070 eV among these 4 methods, or 46% of their mean size.", "The adsorption energy spans 0.252 eV among these 4 methods, or 32% of their mean size.", "They agree on the sign of each energy that more than one of them gives."], "rates_per_second": {"about": "At 25, 100, 250 and 400 °C, for crossing one copy of that saddle from the site that its barrier counts from, by transition-state theory with no tunnelling or recrossing. Every method takes r²SCAN+rVV10's prefactors, which treat the adatom alone, on a held slab, as a quantum harmonic oscillator. The prefactors haven't been checked against measurements, and an error of 0.1 eV in a barrier changes a rate 49-fold at 25 °C and 5.6-fold at 400 °C.", "hopping, in the easiest direction": {"prefactor": "2.8e12, 2.8e12, 2.8e12, 2.8e12 (from vibrations of 0.9, 0.9 and 1.5 THz at the site, and 0.4 and 1.1 THz across the saddle)", "note": "The barrier is under 3 kT from 250 °C in rev-vdW-DF2, and from 400 °C in PBEsol and HSE06. The motion is then no longer by separate hops, and the rate is only a scale.", "r²SCAN+rVV10": "1.7e9, 7.6e9, 4.2e10, 1.1e11", "rev-vdW-DF2": "2.6e10, 6.7e10, 2.0e11, 3.6e11", "PBEsol": "1.2e10, 3.6e10, 1.3e11, 2.5e11", "HSE06": "6.8e9, 2.3e10, 9.0e10, 1.9e11", "fastest_over_slowest": "15, 8.8, 4.7, 3.3"}}, "routes_in_r²SCAN+rVV10": {"barrier for hopping, in the easiest direction": "Routes of this height span the whole plane. On the corrected potential one of them has 1 move, of 3.7 Å, and advances by (-1.8, -3.2) Å."}, "sites_and_saddles_in_r²SCAN+rVV10": {"lowest site": {"place": "the site above a chalcogen of the lower plane", "nearest_neighbours_A": "3 Se at 3.08", "height_over_the_clean_slab's_outermost_atom_A": 2.29, "most_displaced_atom_of_the_slab": "Se, by 0.05 Å", "adatom's_Bader_charge_e": 0.35, "adatom's_Hirshfeld_moment_muB": 1.78, "cell's_moment_muB": 3.0, "highest_filled_and_lowest_empty_level_at_the_sampled_k_points_from_the_vacuum_eV": {"r²SCAN+rVV10": [-4.98, -4.57], "HSE06+D3(BJ)": [-5.07, -4.38]}, "atoms_around_the_adatom_A": "Bi 0.00 0.00 0.00; Se 1.83 -1.05 -2.24; Se -1.83 -1.05 -2.24; Se 0.00 2.11 -2.24; Pt 0.00 -2.13 -3.59; Pt -1.84 1.07 -3.59; Pt 1.84 1.07 -3.59"}, "saddle of the hop": {"energy_over_the_lowest_site_eV": 0.19, "place": "0.5 Å from the site above Pt", "nearest_neighbours_A": "1 Se at 3.06, 2 Se at 3.54", "height_over_the_clean_slab's_outermost_atom_A": 2.6, "most_displaced_atom_of_the_slab": "Se, by 0.03 Å", "adatom's_Bader_charge_e": 0.23, "adatom's_Hirshfeld_moment_muB": 2.18, "cell's_moment_muB": 3.0, "highest_filled_and_lowest_empty_level_at_the_sampled_k_points_from_the_vacuum_eV": {"r²SCAN+rVV10": [-4.86, -4.38], "HSE06+D3(BJ)": [-4.94, -4.2]}, "adatom's_rough_share_of_the_motion_along_the_path": 0.97, "atoms_around_the_adatom_A": "Bi 0.00 0.00 0.00; Se -1.42 0.82 -2.58; Se 0.42 -2.37 -2.59; Se 2.26 0.82 -2.59; Pt 0.42 -0.24 -3.93; Se -3.28 -2.38 -2.59; Se 0.43 4.03 -2.59"}}, "in_the_other_searches": {"rev-vdW-DF2": {"lowest site": {"place": "the site above a chalcogen of the lower plane", "nearest_neighbours_A": "3 Se at 3.01", "size_of_the_adatom's_moment_muB": 1.44}, "saddle of the easiest hop": {"place": "a bond's middle", "nearest_neighbours_A": "1 Se at 2.65", "size_of_the_adatom's_moment_muB": 0.89}}}, "clean_surface": {"band_edges_on_a_Γ_centred_3x3_mesh_from_the_vacuum_eV": {"r²SCAN+rVV10": [-5.95, -4.36], "HSE06+D3(BJ)": [-6.08, -4.12]}, "the_same_at_the_k_points_of_the_adatom's_runs,_which_can_miss_the_edges": {"r²SCAN+rVV10": [-5.95, -4.35], "HSE06+D3(BJ)": [-6.08, -4.12]}}, "free_atom": {"moment_muB": {"r²SCAN+rVV10": 3.0, "rev-vdW-DF2": 3.0, "PBEsol": 3.0, "HSE06+D3(BJ)": 3.0}}, "notes_on_the_results": {"doubts": ["In rev-vdW-DF2 and PBEsol the spin differs between a site and its saddle. The barrier assumes that it changes freely, and a crossing of the two states elsewhere on the path could lie higher."]}, "run_times": ["r²SCAN+rVV10 scan of a sheet's lattice constant in the DFT code (3 atoms): 21 s on 8 vCPUs (AMD EPYC).", "r²SCAN+rVV10 relaxation of a clean slab (48 atoms): 189 s on 16 vCPUs (AMD EPYC).", "search for sites and paths on the learned potential PET-MAD-S v1.6.0 (49 atoms): 35 s on 8 vCPUs (Intel Xeon).", "r²SCAN+rVV10 single points that steer the search in the DFT code, 6 runs (49 atoms): 16 to 70 s each on one H100.", "search for sites and paths on the learned potential PET-MAD-S v1.6.0, corrected to the DFT points so far, 7 runs (49 atoms): 64 to 131 s each on 8 vCPUs (AMD EPYC, Intel Xeon).", "r²SCAN+rVV10 points that settle a minimum, and its search for lower states, in the DFT code (49 atoms): 68 s on one H100.", "r²SCAN+rVV10 points that settle a saddle, and its search for lower states, in the DFT code, 2 runs (49 atoms): 67 to 166 s each on one H100.", "r²SCAN+rVV10 single point of a clean slab, with the search for lower states, in the DFT code (48 atoms): 529 s on 16 vCPUs (Intel Xeon).", "r²SCAN+rVV10 states of a free atom in the DFT code (1 atoms): 66 s on 8 vCPUs (AMD EPYC).", "r²SCAN+rVV10 single point of a clean slab, for its band edges, in the DFT code (48 atoms): 19 s on 32 vCPUs (Intel Xeon).", "r²SCAN+rVV10 single points for the adatom's vibrations in the DFT code, 2 runs (49 atoms): 30 to 33 s each on one H100.", "rev-vdW-DF2 scan of a sheet's lattice constant in the DFT code (3 atoms): 20 s on 8 vCPUs (AMD EPYC).", "rev-vdW-DF2 relaxation of a clean slab, 2 runs (48 atoms): 35 to 145 s each on 16 vCPUs (Intel Xeon, Intel Xeon Platinum 8488C).", "rev-vdW-DF2 single point of a clean slab, with the search for lower states, in the DFT code (48 atoms): 95 s on 16 vCPUs (Intel Xeon).", "rev-vdW-DF2 states of a free atom in the DFT code (1 atoms): 22 s on 8 vCPUs (AMD EPYC).", "rev-vdW-DF2 points that settle a minimum, and its search for lower states, in the DFT code (49 atoms): 33 s on one H100.", "rev-vdW-DF2 points that settle a saddle, and its search for lower states, in the DFT code (49 atoms): 70 s on one H100.", "rev-vdW-DF2 single points that steer the search in the DFT code, 4 runs (49 atoms): 12 to 21 s each on one H100.", "PBEsol scan of a sheet's lattice constant in the DFT code (3 atoms): 13 s on 8 vCPUs (AMD EPYC).", "PBEsol relaxation of a clean slab, 2 runs (48 atoms): 21 to 378 s each on 16 vCPUs (AMD EPYC, Intel Xeon).", "PBEsol single point of a clean slab, with the search for lower states, in the DFT code (48 atoms): 104 s on 16 vCPUs (Intel Xeon).", "PBEsol states of a free atom in the DFT code (1 atoms): 13 s on 8 vCPUs (AMD EPYC).", "PBEsol points that settle a minimum, and its search for lower states, in the DFT code (49 atoms): 30 s on one H100.", "PBEsol points that settle a saddle, and its search for lower states, in the DFT code (49 atoms): 94 s on one H100.", "HSE06+D3(BJ) single point of a clean slab, with the search for lower states, in the DFT code (48 atoms): 36 s on one H100.", "HSE06+D3(BJ) states of a free atom in the DFT code (1 atoms): 27 s on 8 vCPUs (AMD EPYC).", "HSE06+D3(BJ) single point of a clean slab, for its band edges, in the DFT code (48 atoms): 9 s on one H100.", "HSE06+D3(BJ) single points, with the search for lower states, in the DFT code (49 atoms): 78 s on one H100."]}